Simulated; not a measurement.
{"formula": "C10H5ClO3", "space_group": "P-1", "property": "Bader charges", "method": {"name": "r²SCAN+rVV10, with Bader's analysis of the density", "program": "our DFT code", "known_error": "In our tests on over 100 crystals, our DFT code's and VASP's mean charges of an element differed by 0.01 e in the median, and by about 0.3 e at most, in perchlorates, where our DFT code's match a calculation with all the electrons."}, "notes": ["Sites are numbered by element in the order of the structure's list, and are given only where an element's atoms differ by 0.05 e or more.", "A Bader charge is not an oxidation state: in a salt it's usually smaller, and in an alloy it also counts how the atoms share the space.", "Our own script averages the atoms' charges, and gives any maximum of the density on a bond between two like atoms of a non-metal or metalloid to those atoms.", "The remaining notes are on the crystal's structure and ground state.", "In a crystal of molecules, the gap in r²SCAN+rVV10 was typically 35 to 45% narrower than by G₀W₀ in our tests."], "structure": {"cell": {"a": 3.769, "b": 5.826, "c": 18.275, "alpha": 85.66, "beta": 88.2, "gamma": 85.41}, "sites": [["C", "2i", 0.0124, 0.2396, 0.201], ["C", "2i", 0.0347, 0.3062, 0.3344], ["C", "2i", 0.0825, 0.1988, 0.0644], ["C", "2i", 0.1076, 0.3753, 0.2608], ["C", "2i", 0.1233, 0.437, 0.3899], ["C", "2i", 0.1358, 0.3263, 0.1287], ["C", "2i", 0.2728, 0.5802, 0.2452], ["C", "2i", 0.2823, 0.6428, 0.3713], ["C", "2i", 0.2998, 0.5269, 0.1201], ["C", "2i", 0.3596, 0.7188, 0.2996], ["H", "2i", 0.0794, 0.9503, 0.9255], ["H", "2i", 0.0944, 0.8524, 0.6533], ["H", "2i", 0.0697, 0.3828, 0.4468], ["H", "2i", 0.3938, 0.6004, 0.0675], ["H", "2i", 0.4924, 0.8745, 0.2848], ["O", "2i", 0.1602, 0.9313, 0.7884], ["O", "2i", 0.2069, 0.2485, 0.0033], ["O", "2i", 0.3639, 0.6549, 0.1746], ["Cl", "2i", 0.3944, 0.8066, 0.4415]], "relaxed_in": "r²SCAN+rVV10", "starting_structure": "a measured one from the Crystallography Open Database"}, "values": {"mean_charges_e": {"C": 0.31, "H": 0.13, "O": -1.19, "Cl": -0.25}, "charges_of_unlike_sites_e": {"C1": 1.02, "C2": 0.0, "C3": 1.02, "C4": 0.0, "C5": 0.02, "C6": 0.0, "C7": 0.46, "C8": 0.04, "C9": 0.53, "C10": 0.07, "H1": 0.11, "H2": 0.09, "H3": 0.09, "H4": 0.2, "H5": 0.17}, "mean_basin_volumes_Å3": {"C": 9.1, "H": 5.7, "O": 16.5, "Cl": 29.7}}, "ground_state": {"method": "r²SCAN+rVV10", "program": "our DFT code", "energy_above_hull_meV_per_atom": 306, "magnetic_order": "none"}, "run_times": {"this_property": ["Our DFT code, r²SCAN+rVV10 single point with Bader charges (38 atoms, 100 k-points): 22 s on 16 vCPUs (AMD EPYC)."]}}